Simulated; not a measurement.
{"formula": "Zn2(AsO4)(OH)", "space_group": "P-1", "property": "pair of antisites", "of": {"defect": "As and Zn on each other's sites", "charge": 0}, "method": {"name": "r²SCAN supercell, relaxed in a fixed cell", "program": "dft", "known_error": "It wasn't checked against measurement; in our tests larger cells changed it by up to 0.52 eV, and may change it by more where the two atoms aren't neighbours or leave their sites."}, "notes": ["Two nearby atoms of unlike elements, from among As and Zn, were exchanged in a supercell of 108 atoms that repeats every 10.4 Å, and all atoms were relaxed in the fixed cell.", "Only the neutral defect was calculated, though in a crystal with a gap a charged one may cost less.", "An element's sites are numbered in the order in which the structure lists them.", "The remaining notes are on the crystal's structure and ground state.", "The gap in r²SCAN is typically 20 to 30% too narrow, by our tests."], "structure": {"cell": {"a": 5.623, "b": 5.815, "c": 6.728, "alpha": 76.57, "beta": 75.97, "gamma": 87.93}, "sites": [["Zn", "2i", 0.0217, 0.2339, 0.3127], ["Zn", "2i", 0.3929, 0.7499, 0.9996], ["H", "2i", 0.4261, 0.4046, 0.3121], ["As", "2i", 0.1687, 0.2539, 0.7748], ["O", "2i", 0.045, 0.7523, 0.996], ["O", "2i", 0.0553, 0.1115, 0.6242], ["O", "2i", 0.2384, 0.5349, 0.6414], ["O", "2i", 0.3526, 0.3906, 0.1983], ["O", "2i", 0.4231, 0.1171, 0.8332]], "relaxed_in": "r²SCAN", "starting_structure": "a measured one from the Crystallography Open Database"}, "values": {"energy_to_exchange_two_nearby_atoms_eV": 3.81}, "ground_state": {"method": "r²SCAN", "program": "dft", "energy_above_hull_meV_per_atom": 0, "magnetic_order": "none"}, "notes_on_the_results": {"notes": ["The cheapest pair is As–Zn2 (3.19 Å), whose exchange takes 3.81 eV.", "The mean distance to the atoms that were nearest to each site goes from 1.69 to 1.94 Å with Zn on As's site (4 O, which end at 1.84 to 2.06 Å) and from 2.06 to 1.90 Å with As on Zn2's site (5 O, which end at 1.66 to 2.66 Å). Those atoms are each site's nearest before the swap, and needn't be so afterwards. The distances that shorten by 0.4 Å or more, to under 3.6 Å, are 2 H–O from 2.04 to 0.99 Å, 1 As–O from 2.19 to 1.74 Å, 1 As–H from 2.94 to 2.32 Å, 1 H–Zn from 2.94 to 2.48 Å, 1 H–Zn from 3.46 to 2.51 Å, 1 H–Zn from 3.46 to 2.63 Å and 11 more, which may include new bonds. In all, 2 H move by 1.0 to 1.1 Å.", "The crystal's gap in r²SCAN is 3.15 eV, and the swap leaves 6.0 electrons in it, about 0.6 eV above the valence band, and 4.0 electrons in it, about 1.2 eV above the valence band. Further filled levels lie up to about 0.2 eV above the valence band.", "A learned potential (PET-OMat) gave DFT its first guesses. It also pushed the atoms around this pair to look for other minima, and the lowest that it reached in that way led DFT to a higher form. Also relaxed: As–Zn2 (3.19 Å) from a pushed guess, 0.05 eV higher; As–Zn2 (3.15 Å), 0.41 eV higher; As–Zn1 (3.49 Å), 1.01 eV higher. Further pairs were relaxed only with that potential, which puts As–Zn1 (3.43 Å), As–Zn1 (3.10 Å), As–Zn1 (3.29 Å) and As–Zn2 (3.33 Å) higher, though it can misrank them."]}, "run_times": {"this_property": ["The learned potential PET-OMat, relaxations of a supercell with an antisite pair (108 atoms, 7 defect positions): 6.6 min on 16 vCPUs (AMD EPYC).", "r²SCAN relaxation in a fixed cell, 5 runs (108 atoms, 8 k-points): from 50 s (6 steps) to 76 s (8 steps) on 16 vCPUs (AMD EPYC), summing to 5.1 min.", "r²SCAN single point, 11 runs: from 12 s (18 atoms, 108 k-points) to 70 s (108 atoms, 8 k-points, spin-polarised) on 16 vCPUs (AMD EPYC), summing to 9.4 min.", "r²SCAN single point (18 atoms, 48 k-points): 12 s on 4 vCPUs (AMD EPYC).", "Together these used 5.6 vCPU-hours.", "Its runs, timed or not, include those on the perfect crystal."]}}